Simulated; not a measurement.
{"formula": "Ba2Zn2Sb2O", "space_group": "P6_3/mmc", "property": "relaxed structure and formation energy", "method": {"name": "r²SCAN+rVV10", "program": "dft", "known_error": "On compounds with a large volume per atom in our tests, it missed measured formation enthalpies by 0.06 eV per atom and volumes by 1.7% on average. Its competing phases and elements may have used one too. Put on one zero, their energies agreed within 0.13 meV per atom in nine of ten, but about one magnetic run in fifty ended in another state."}, "notes": ["A learned potential took the relaxation's first steps, and DFT finished it. No distortion of lower symmetry was looked for, except any that an order of spins or orbitals brings, so the crystal may be unstable against one.", "The values with spin–orbit coupling rest on a further run, with no atom moved. All the others leave it out.", "The hull is built from a list of measured and predicted phases of these elements, in the same method. Most of those were relaxed by a learned potential and then loosely by DFT, which in a few left the potential's cell as it was.", "A label such as Ba1 counts that element's sites, in the structure's order.", "The formation energy is relative to bcc Ba, hcp Zn, rhombohedral Sb and O₂ molecules.", "Our list of phases has no other structure of this formula, so none was compared.", "The gap of an oxide of Zn, Cd, In or tetravalent Sn in r²SCAN+rVV10 is often half the real one.", "With spin–orbit coupling a gap in r²SCAN+rVV10 is usually too narrow, so it needn't be nearer the real one than the gap without."], "structure": {"cell": {"a": 4.578, "c": 20.086}, "sites": [["Ba", "2a", 0, 0, 0], ["Ba", "2b", 0, 0, 0.25], ["Zn", "4f", "1/3", "2/3", 0.1493], ["Sb", "4f", "1/3", "2/3", 0.6134], ["O", "2c", "1/3", "2/3", 0.25]], "relaxed_in": "r²SCAN+rVV10", "before_relaxation": {"source": "a calculated one from the Open Quantum Materials Database", "space_group": "P6_3/mmc", "cell": {"a": 4.626, "c": 20.313}, "sites": [["Ba", "2a", 0, 0, 0], ["Ba", "2b", 0, 0, 0.25], ["Zn", "4f", "1/3", "2/3", 0.1481], ["Sb", "4f", "1/3", "2/3", 0.6119], ["O", "2c", "1/3", "2/3", 0.25]]}}, "values": {"formation_energy_eV_per_atom": -1.354, "energy_above_hull_meV_per_atom": 0, "cohesive_energy_eV_per_atom": 3.68, "band_gap_eV": 0.81, "gap_is_direct": false, "least_direct_gap_eV": 1.02, "density_g_per_cm3": 6.06, "volume_Å3_per_atom": 26.05, "magnetic_order": "none", "formation_energy_with_spin_orbit_eV_per_atom": -1.354, "band_gap_with_spin_orbit_eV": 0.61, "least_direct_gap_with_spin_orbit_eV": 0.83, "dimensions_of_bonding": 3, "is_polar": false, "nearest_neighbours_Å": {"Zn–O": 2.02, "Ba–O": 2.64, "Zn–Sb": 2.74, "Ba–Sb": 3.49}, "neighbours": {"Ba1": "6 Sb at 3.49 Å and 6 Zn at 4.00 Å", "Ba2": "3 O at 2.64 Å [BaO₃ trigonal plane]", "Zn": "1 O at 2.02 Å, 3 Sb at 2.74 Å and 6 Ba (3 at 3.33 and 3 at 4.00 Å)", "Sb": "3 Zn at 2.74 Å and 3 Ba at 3.49 Å [3 more Ba at 3.81 Å]", "O": "2 Zn at 2.02 Å (180° apart) and 3 Ba at 2.64 Å [OZn₂Ba₃ trigonal bipyramid]"}, "lowest_mixture_of_other_formulas": [{"formula": "BaZn2Sb2", "space_group": "Pnma", "share_of_atoms": 0.476, "formation_energy_eV_per_atom": -0.667, "structure_is_from": "the Materials Project"}, {"formula": "Ba2ZnO3", "space_group": "C2/c", "share_of_atoms": 0.286, "formation_energy_eV_per_atom": -2.52, "structure_is_from": "the Materials Project"}, {"formula": "Ba2ZnSb2", "space_group": "Ibam", "share_of_atoms": 0.238, "formation_energy_eV_per_atom": -1.075, "structure_is_from": "the Materials Project"}], "energy_above_that_mixture_meV_per_atom": -60}, "notes_on_the_results": {"notes": ["Through its 3 O, Ba2 shares corners with 6 Ba (Ba–O–Ba 120°). That count leaves out Zn and Sb.", "The relaxed crystal is itself among the listed phases, one from OQMD.", "No moments survive from a start with parallel spins.", "The band gap is indirect, from Γ to M. The least direct gap lies at Γ."]}, "run_times": {"relaxation_and_ground_state": ["The learned potential PET-MAD, first guess at the structure, which DFT may not use (14 atoms): 16 s on 4 vCPUs (AMD EPYC).", "r²SCAN+rVV10 single point, 3 runs (14 atoms): from 9 s (72 k-points) to 17 s (50 k-points, spin-polarised) on 4 vCPUs (AMD EPYC), summing to 41 s.", "r²SCAN+rVV10 relaxation (14 atoms, 98 k-points, 5 steps): 14 s on 16 vCPUs (Intel Xeon).", "r²SCAN+rVV10 single point with band energies (14 atoms, 98 k-points, bands at 52 k-points): 10 s on 16 vCPUs (AMD EPYC).", "r²SCAN+rVV10 single point with band energies (14 atoms, 98 k-points, bands at 8 k-points): 16 s on 4 vCPUs (AMD EPYC).", "r²SCAN+rVV10+SOC single point with band energies, 2 runs (14 atoms, 72 k-points): 16 s (bands at 9 k-points) and 17 s (with a search for the band edges over many further k-points) on 16 vCPUs (AMD EPYC).", "Together these used 20 vCPU-minutes."]}}